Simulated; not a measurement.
{"formula": "Sr4AsS2Cl", "space_group": "I4/mmm", "property": "refractive index and optical absorption", "method": {"name": "r²SCAN+rVV10 by independent particles, moved to HSE06's gap, without excitons, local fields, phonons or spin–orbit coupling", "program": "dft", "known_error": "In our tests on 54 crystals with direct gaps over 1.2 eV, it missed the refractive index measured below the gap by 3% on average, while Abbe numbers were about a quarter too high, and absorption near the edge was often only half the measured."}, "notes": ["The onsets share the error of HSE06's gap. In our tests on 150 semiconductors to which it gave 1 to 4 eV, HSE06 missed the measured gap by 0.3 eV on average, and was up to about 1 eV too narrow in ionic ones.", "Coordinates of k are in the reciprocal axes of the conventional cell.", "The remaining notes are on the crystal's structure and ground state.", "The gap in r²SCAN+rVV10 is typically 20 to 30% too narrow, by our tests."], "caution": "Some of these results are doubtful; see the notes after them.", "values": {"refractive_index_at_long_wavelengths": 2.25, "electronic_permittivity": 5.06, "refractive_index_at_589_nm": 2.57, "refractive_index_at_589_nm_by_polarisation": {"across c": 2.57, "along c": 2.58}, "birefringence_at_long_wavelengths": 0.033, "birefringence_at_589_nm": 0.006, "abbe_number": null, "onset_of_direct_absorption_at_1_per_μm_eV": 1.93, "onset_above_band_gap_eV": 0.08, "onset_of_direct_absorption_at_10_per_μm_eV": 2.8, "direct_absorption_at_589_nm_per_μm": 2.5, "efficiency_of_an_ideal_solar_cell_0.5_μm_thick_by_direct_absorption_percent": 22.7}, "structure": {"cell": {"a": 6.095, "c": 12.298}, "sites": [["Sr", "4c", 0, 0.5, 0], ["Sr", "4e", 0, 0, 0.2421], ["As", "2a", 0, 0, 0], ["S", "4d", 0, 0.5, 0.25], ["Cl", "2b", 0, 0, 0.5]], "relaxed_in": "r²SCAN+rVV10", "starting_structure": "a calculated one from the Alexandria database"}, "ground_state": {"method": "r²SCAN+rVV10", "program": "dft", "energy_above_hull_meV_per_atom": 16, "magnetic_order": "none"}, "notes_on_the_results": {"notes": ["Every transition is moved up by 0.45 eV, which makes the least direct gap 1.88 eV, as in HSE06. The band gap in HSE06 is 1.86 eV, and without phonons nothing is absorbed between the two.", "The transition across r²SCAN+rVV10's least direct gap, at the zone-boundary point k = (0, 0, 1), is weak: its Kane energy 2|p|²/m is 0.79 eV, as a mean over polarisations (0.00 across c and 2.4 along c). Several states lie at each end, and the Kane energy is summed over those at one end. The first transition at that point whose mean Kane energy is 1 eV or more lies 0.61 eV higher.", "Some polarisation reaches 1 per μm at 1.89 eV, and at 2.11 eV all of them do, a spread of 0.22 eV. By axis, it is first reached at 2.11 eV across c and 1.89 eV along c.", "Up to 9 eV, the mean ε₂, smoothed by 0.1 eV, has peaks of 5.2 at 6.8 eV and 5.2 at 7.5 eV.", "Light of 589 nm lies above the direct gap, so the index there is the real part of a complex one, which we haven't tested and which can change fast with the wavelength. The mean index rises by 0.0495 from 656 to 486 nm, for an Abbe number of 31.7, which doesn't count, since the crystal absorbs at or near those wavelengths.", "Sunlight (AM1.5G) offers 18.1 mA/cm² above the band gap of 1.86 eV, of which a film 500 nm thick on a mirror, with no reflection at its front, absorbs 15.9. With only the radiative loss of a perfect absorber with that gap, a film's efficiency would be 22.7%.", "Spin–orbit coupling, which is left out, narrows the band gap by 0.05 eV, and may move the onsets by as much."]}, "run_times": {"this_property": ["HSE06 single point with band energies (8 atoms, 75 k-points, bands at 3 k-points): 10 s on 16 vCPUs (Intel Xeon).", "r²SCAN+rVV10 single point with independent-particle optics (8 atoms, 75 k-points, 98 bands, k·p interpolation between the k-points): 55 s on 4 vCPUs (Intel Xeon).", "r²SCAN+rVV10 single point with independent-particle optics (8 atoms, 75 k-points, 1 k-point for the optics, 34 empty bands): 20 s on 4 vCPUs (Intel Xeon).", "Together these used 7.7 vCPU-minutes."]}}